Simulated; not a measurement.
{"formula": "ScIr5Ga4", "space_group": "P4/mmm", "property": "Mössbauer parameters", "of": {"nucleus": "193Ir"}, "method": {"name": "r²SCAN", "program": "dft", "known_error": "These runs use's own PAW data, which differ from the ground state's."}, "notes": ["Spin–orbit coupling is left out, which can move the gradients at and beside Ir. In our tests it moved some heavy elements' by next to nothing, and Bi's in Bi₂Se₃ by over half."], "caution": "Some of these results are doubtful; see the notes after them.", "structure": {"cell": {"a": 2.996, "c": 16.059}, "sites": [["Sc", "1a", 0, 0, 0], ["Ir", "1d", 0.5, 0.5, 0.5], ["Ir", "2h", 0.5, 0.5, 0.1189], ["Ir", "2h", 0.5, 0.5, 0.3111], ["Ga", "2g", 0, 0, 0.2088], ["Ga", "2g", 0, 0, 0.4035]], "relaxed_in": "r²SCAN", "starting_structure": "a calculated one from the Alexandria database"}, "values": {"sites": {"Ir1": {"isomer_shift_mm_per_s": -1.23, "quadrupole_splitting_mm_per_s": 0.18, "Vzz_1e21_V_per_m2": 1.16, "asymmetry": 0, "Vzz_axis": "along c"}, "Ir2": {"isomer_shift_mm_per_s": 0.12, "quadrupole_splitting_mm_per_s": 0.71, "Vzz_1e21_V_per_m2": 4.62, "asymmetry": 0, "Vzz_axis": "along c"}, "Ir3": {"isomer_shift_mm_per_s": -1.24, "quadrupole_splitting_mm_per_s": -0.03}}, "mean_isomer_shift_mm_per_s": -0.69}, "ground_state": {"method": "r²SCAN", "program": "dft", "energy_above_hull_meV_per_atom": 39, "magnetic_order": "none"}, "notes_on_the_results": {"notes": ["The parameters are for atoms at rest. Velocities are for the γ ray of 73 keV. The splitting has the sign of eQVzz, for the ground level's tabulated quadrupole moment Q of +751 mb (Stone, IAEA, INDC(NDS)-0833, 2021). A site's number counts its element's sites in the structure's order.", "At Ir1, a coarser mesh of k-points changes the quadrupole splitting by 0.01 mm/s.", "At Ir3, a coarser mesh of k-points changes the quadrupole splitting by 0.03 mm/s.", "So its gradient, in 10²¹ V/m², isn't given as a value: Vzz = −0.22 along c and η = 0.", "By Löwdin's projections in the DFT code, Ir1's d orbitals hold 8.15 electrons, and dxy + dx²−y² − (dxz + dyz)/2 − dz² is 0.00, with z along the axis of Vzz; Ir2's d orbitals hold 8.13 electrons, and dxy + dx²−y² − (dxz + dyz)/2 − dz² is −0.11, with z along the axis of Vzz; Ir3's d orbitals hold 8.15 electrons, and dxy + dx²−y² − (dxz + dyz)/2 − dz² is −0.04, with z along the axis of Vzz. These counts move charge from anions to cations, so they compare only between sites with like neighbours, and to about 0.03 electron. A positive imbalance makes Vzz more positive, but uneven p orbitals, which aren't counted, often outweigh it.", "The isomer shift is against Ir metal, from the density at the nucleus by a straight line that is fitted to the measured shifts of 7 sites. So few sites make the known error itself unsure, and five of them are complex ions, which we calculated in salts of our own choice."]}, "run_times": {"this_property": ["r²SCAN single point with electric field gradients (10 atoms, 2,888 k-points): 2.7 min on 4 vCPUs (Intel Xeon).", "r²SCAN single point with electric field gradients on a coarser k-mesh as a check (10 atoms, 1,350 k-points): 24 s on 4 vCPUs (Intel Xeon).", "r²SCAN single point (10 atoms, 576 k-points): 31 s on 4 vCPUs (AMD EPYC).", "Together these used 14 vCPU-minutes."]}}